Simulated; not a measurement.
{"formula": "RhSb2", "space_group": "Pnnm", "property": "Mössbauer parameters", "of": {"nucleus": "121Sb"}, "method": {"name": "r²SCAN", "program": "dft", "known_error": "In our tests its isomer shifts missed 16 measured ones by 0.5 mm/s on average, and its quadrupole couplings missed 83 measured ones of various elements, three of them Sb's, by 10% in the median."}, "notes": ["The parameters are for atoms at rest. Velocities are for the γ ray of 37.13 keV. The coupling is eQVzz, for the ground level's tabulated quadrupole moment Q of −543 mb (Stone, IAEA, INDC(NDS)-0833, 2021).", "The isomer shift is against InSb, from the density at the nucleus by a straight line that is fitted to the measured shifts of 16 sites. In our tests that line put InSb itself at +0.47 mm/s, and not at zero. How well it ranks similar crystals hasn't been tested.", "Spin–orbit coupling is left out, which can move the gradients at and beside Sb. In our tests it moved some heavy elements' by next to nothing, and Bi's in Bi₂Se₃ by over half.", "The remaining notes are on the crystal's structure and ground state.", "A measured crystal that otherwise matches it is reported with a distortion to a lower symmetry, which the calculated one lacks."], "values": {"sites": {"Sb": {"isomer_shift_mm_per_s": -0.35, "quadrupole_coupling_mm_per_s": 8.34, "Vzz_1e21_V_per_m2": -19.0, "asymmetry": 0.52, "Vzz_axis": "at 14° to its shortest bond (to Rh)"}}}, "structure": {"cell": {"a": 5.727, "b": 6.615, "c": 3.524}, "sites": [["Rh", "2a", 0, 0, 0], ["Sb", "4g", 0.1937, 0.3621, 0]], "relaxed_in": "r²SCAN", "starting_structure": "a calculated one from the Alexandria database"}, "ground_state": {"method": "r²SCAN", "program": "dft", "energy_above_hull_meV_per_atom": 20, "magnetic_order": "none"}, "notes_on_the_results": {"notes": ["By Löwdin's projections, Sb's valence shell holds 1.67 s and 3.23 p electrons, of which the p orbital along the axis of Vzz holds 1.19 electrons, and the two across it 1.02 each on average. These counts move charge from anions to cations, so they compare only between sites with like neighbours, and to about 0.03 electron. In our tests an imbalance of under 0.2 electron followed the gradient poorly. In a few test crystals an s electron was worth about −19 mm/s of shift, and a p electron +1.", "The remaining notes are on the crystal's structure and ground state.", "The crystal lies 20 meV per atom above another structure of this formula, a measured one (COD 1540266) in space group P2_1/c."]}, "run_times": {"this_property": ["r²SCAN single point with electric field gradients (6 atoms, 2,880 k-points): 16 s on 16 vCPUs (AMD EPYC).", "r²SCAN single point with electric field gradients (6 atoms, 1,344 k-points): 28 s on 4 vCPUs (AMD EPYC).", "r²SCAN single point (6 atoms, 660 k-points): 25 s on 4 vCPUs (AMD EPYC).", "Together these used 7.8 vCPU-minutes."]}}